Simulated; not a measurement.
{"formula": "CsDyCdSe3", "space_group": "Cmcm", "property": "relaxed structure and ground state", "method": {"name": "vdW-DF-cx", "program": "VASP 6.6.1", "in_general": "The crystal is relaxed with density functional theory in VASP, a plane-wave PAW code, using vdW-DF-cx, a nonlocal van der Waals functional, with spin. DFT starts from a learned potential's guess (PET-MAD or PET-OMat) where that lies near the starting structure, and from the starting structure too where the guess goes far. A few collinear magnetic orders are tried wherever a moment survives, and the relaxation keeps the starting symmetry unless such an order lowers it. All this is at 0 K, for perfectly ordered crystals, without zero-point energy, spin–orbit coupling or a Hubbard U. VASP gives the energies, forces and stresses, and our own optimiser moves the atoms and the cell, with the stress corrected for the finite cutoff.", "caveats": ["Holding 4f in the core can leave false steps in formation energy against La and Lu, which keep it in the valence. We haven't measured them in vdW-DF-cx. A frozen 4f shell overstates the lanthanides' contraction. In our r²SCAN tests against measured cells, insulators' volumes were typically 2% too large with Pr or Nd and 1 to 2% too small with Dy to Tm, against 0.5% too large with Y, La or Lu.", "Our PAW files hold the 4f electrons of Dy in the core, as those of a trivalent ion, so its 4f moments and levels are left out unless a method treats that shell by name."]}, "notes": ["Dy is calculated as trivalent, with its 4f electrons held in the core, so their moment and levels are left out.", "Holding 4f in the core can leave false steps in formation energy against La and Lu, which keep it in the valence. We haven't measured them in vdW-DF-cx. A frozen 4f shell overstates the lanthanides' contraction. In our r²SCAN tests against measured cells, insulators' volumes were typically 2% too large with Pr or Nd and 1 to 2% too small with Dy to Tm, against 0.5% too large with Y, La or Lu."], "structure": {"cell": {"a": 4.219, "b": 15.784, "c": 10.979}, "sites": [["Cs", "4c", 0, 0.2551, 0.25], ["Dy", "4a", 0, 0, 0], ["Cd", "4c", 0, 0.5416, 0.25], ["Se", "4c", 0, 0.9379, 0.25], ["Se", "8f", 0, 0.3784, 0.5433]], "relaxed_in": "vdW-DF-cx", "starting_structure": "a measured one from the Crystallography Open Database", "before_relaxation": {"space_group": "Cmcm", "cell": {"a": 4.242, "b": 15.827, "c": 11.083}, "sites": [["Cs", "4c", 0, 0.2574, 0.25], ["Dy", "4a", 0, 0, 0], ["Cd", "4c", 0, 0.5417, 0.25], ["Se", "4c", 0, 0.9402, 0.25], ["Se", "8f", 0, 0.3798, 0.5453]]}}, "values": {"volume_Å3_per_atom": 30.46, "density_g_per_cm3": 5.86, "formation_energy_eV_per_atom": -1.39, "band_gap_eV": 2.08, "least_direct_gap_eV": 2.08, "magnetic_order_without_4f_moments": "none"}, "measured": ["Measured at 153 K: a = 4.242 Å, b = 15.827 Å and c = 11.083 Å (Mitchell et al., Inorganic Chemistry, 2003; COD 4313794). The relaxed volume is 1.7% smaller. In the measured cell, the relaxed fractional coordinates put every atom within 0.04 Å of its measured place."], "notes_on_the_results": {"notes": ["Relaxed CsDyCdSe₃: space group Cmcm, 12 atoms in the primitive cell, 30.46 Å³ per atom, 5.86 g/cm³", "Neighbours: Cs has 8 Se (2 at 3.57, 4 at 3.75 and 2 at 3.76 Å). Dy has 6 Se (4 at 2.89 and 2 at 2.91 Å) [DySe₆ octahedron, angles 86 to 94°]. Cd has 4 Se (2 at 2.60 and 2 at 2.67 Å) [CdSe₄ tetrahedron, angles 104 to 122°]. Se1 has 2 Cd at 2.67 Å, 2 Dy at 2.91 Å and 2 Cs at 3.57 Å. Se2 has 1 Cd at 2.60 Å, 2 Dy at 2.89 Å and 3 Cs (2 at 3.75 and 1 at 3.76 Å). The shortest Dy–Cd distance is 3.52 Å and Cs–Cd 3.98 Å.", "Formation energy: −1.390 eV per atom, from bcc Cs (space group Im-3m), hcp Dy (space group P6_3/mmc), hcp Cd (space group P6_3/mmc) and trigonal Se (space group P3_121).", "Magnetism: no moments survive from a start with parallel spins. Dy's 4f moment is left out, since its 4f electrons are held in the core.", "Band gap (vdW-DF-cx): 2.08 eV, direct, at Γ."]}, "run_times": {"this_calculation": ["VASP, vdW-DF-cx single point, 2 runs (12 atoms): 83 s (20 k-points, spin-polarised, light settings) and 1.8 min (81 k-points) on 16 vCPUs.", "The learned potential PET-OMat, finite-difference Hessian to precondition DFT's relaxation (12 atoms): 9 s on 4 vCPUs (Intel Xeon).", "VASP, vdW-DF-cx relaxation (12 atoms, 20 k-points, 4 steps): 4.8 min on 16 vCPUs (Intel Xeon).", "VASP, vdW-DF-cx single point with band energies (12 atoms, 48 k-points, bands at 53 k-points): 2.9 min on 16 vCPUs (Intel Xeon).", "Together these used 2.9 vCPU-hours."]}}